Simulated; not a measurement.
{"formula": "CsLiNp2Te4", "space_group": "Cmcm", "property": "orbital make-up of the electronic states", "method": {"name": "r²SCAN+rVV10, with Löwdin's projections of the states", "program": "our DFT code", "known_error": "In our tests on 61 crystals, our DFT code and VASP agreed within 0.05 eV on a centre and 1 point on a share nine times in ten, but another choice of orbitals often changes a share by 10 to 60% of itself, and typically moves a centre by 0.1 eV, or by 0.3 for an early metal's d and 0.7 for a metal's p."}, "notes": ["Our DFT code projects the states on free atoms' orbitals, made orthogonal by Löwdin's method, and our own script averages over energy, so counts and shares are approximate.", "A shell's centre is the mean energy of the middle 80% of its filled states, over all its element's atoms, and its marks are the means around their 10% and 90% points. Its count includes its share of the bonds, so a formally empty shell has one too.", "Energies are from the valence-band top, and states are counted down to −12 eV, or −17 for Cs 5p, Np 6d, Te 5s and Te 5p. A shell may have gaps between its marks, so its centre is a mean and needn't be a level. Weight in a distant band can pull a mark far out, and the centre too.", "In reality the 5f states of Np are much changed by spin–orbit coupling and by correlation, which are left out, so their figures are only a rough guide.", "The shares of the highest filled and the lowest empty state are means over any states that are degenerate with them. Those within 0.3 eV can differ, since a flatter band nearby can outweigh that state.", "The rest of the states lies in shells that aren't named, such as most elements' outer s, or in no orbital, as between the atoms. Most metals' empty p shells aren't projected on, so their neighbours' counts and shares take in part of that weight.", "The empty d shell of Cs isn't projected on, so the other atoms' shares take in part of that weight.", "The d shell of Np is wide enough to take in part of the neighbours' states, so its weight in the filled states can be too high.", "These states are calculated without spin–orbit coupling, which would split Cs 5p and Te 5p.", "The remaining notes are on the crystal's structure and ground state.", "A partly filled 5f shell has several states in r²SCAN, and a calculation can end in one that is up to 0.1 eV per atom above the lowest, with another gap and another ranking of the magnetic orders.", "The ground state's moments on neptunium are the spins alone, without the orbital moments that spin–orbit coupling brings. The real moments on neptunium, and their order, may be quite different, or they may vanish.", "Spin–orbit coupling, which is left out, splits the 5f bands of neptunium, and may change the band gap markedly.", "With moments on an open 5f shell, the gap in r²SCAN+rVV10 was typically one to two thirds of HSE06's in our tests, both without spin–orbit coupling, which may narrow them.", "r²SCAN+rVV10 can choose the wrong magnetic order, or give one to a crystal that really has none."], "caution": "The crystal's structure or ground state is in some doubt; see the notes after the results.", "values": {"filled_shells": {"Cs 5p": {"electrons_per_atom": 6.0, "centre_eV": -8.51, "lower_mark_eV": -8.6, "upper_mark_eV": -8.4}, "Np 6d": {"electrons_per_atom": 2.0, "centre_eV": null, "lower_mark_eV": null, "upper_mark_eV": -1.4}, "Np 5f": {"electrons_per_atom": 4.2, "centre_eV": -0.7, "lower_mark_eV": -1.6, "upper_mark_eV": -0.3}, "Te 5s": {"electrons_per_atom": 1.7, "centre_eV": -10.62, "lower_mark_eV": -11.0, "upper_mark_eV": -9.9}, "Te 5p": {"electrons_per_atom": 4.7, "centre_eV": -2.15, "lower_mark_eV": -3.4, "upper_mark_eV": -1.1}}, "shares_within_0.3_eV_of_the_valence_band_top_percent": {"Np 5f": 66, "Te 5p": 29, "Np 6d": 3, "the rest": 2}, "shares_within_0.3_eV_of_the_conduction_band_bottom_percent": {"Np 6d": 67, "Np 5f": 18, "Te 5p": 6, "the rest": 8}, "shares_of_the_highest_filled_state_percent": {"Np 5f": 55, "Te 5p": 42, "Np 6d": 1, "the rest": 2}, "shares_of_the_lowest_empty_state_percent": {"Np 6d": 76, "Np 5f": 10, "Te 5p": 4, "Te 5s": 1, "the rest": 10}}, "structure": {"cell": {"a": 4.61, "b": 15.512, "c": 15.969}, "sites": [["Cs", "4c", 0, 0.1093, 0.25], ["Li", "4c", 0, 0.8321, 0.25], ["Np", "8f", 0, 0.367, 0.0607], ["Te", "4a", 0, 0, 0], ["Te", "4c", 0, 0.4233, 0.25], ["Te", "8f", 0, 0.2626, 0.6077]], "relaxed_in": "r²SCAN+rVV10", "starting_structure": "a calculated one from the Alexandria database"}, "ground_state": {"method": "r²SCAN+rVV10", "program": "our DFT code", "energy_above_hull_meV_per_atom": 0, "magnetic_order": "antiferromagnetic", "kind_of_order_is_decided_in_this_method": false}, "notes_on_the_results": {"notes": ["Part of Np 6d lies far down, among the s bands, which pull its lower mark down to −10.3 eV, and can pull its centre too, which comes out at −3.21 eV, so neither is given as a value.", "The highest energy at which Cs 5p holds most of the states is −8.35 eV, and the next band begins 4.30 eV above that.", "The remaining notes are on the crystal's structure and ground state.", "The magnetic order is undecided, since the states that were compared may fill their orbitals differently."]}, "run_times": {"this_property": ["Our DFT code, r²SCAN+rVV10 single point with density of states, with its SCF unconverged, 2 runs (32 atoms, 192-point k-mesh for the density of states, spin-polarised): 9.5 min (63 k-points) and 14 min (81 k-points) on 16 vCPUs (Intel Xeon).", "Our DFT code, r²SCAN+rVV10 single point with density of states, 2 runs (32 atoms, 192-point k-mesh for the density of states, spin-polarised): 28 min (81 k-points) and 39 min (63 k-points) on 32 vCPUs (Intel Xeon).", "Together these used 42 vCPU-hours."]}}